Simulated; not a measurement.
{"formula": "Rb3LiPu2O9", "space_group": "P-3m1", "property": "refractive index and optical absorption", "method": {"name": "r²SCAN by independent particles, moved to HSE06's gap, without excitons, local fields, phonons or spin–orbit coupling", "program": "dft", "known_error": "We have no test on magnets, and in our tests on 54 other crystals with direct gaps over 1.2 eV, it missed the refractive index measured below the gap by 3% on average."}, "notes": ["In a magnet one shift for all transitions is crude, and those within an ion's own shell, which colour many such crystals, are missing. With Pu, spin–orbit coupling could lower the edge by anything from almost nothing to about 1.2 eV, and no value from this spectrum is corrected for that. If p, d or f levels of Pu form a band edge, spin–orbit coupling mixes them, which can brighten a weak or forbidden transition, though not one that parity forbids, and can shrink the spread between polarisations. r²SCAN misplaces the f levels of Pu, so the transitions from or to them are unreliable.", "Spin–orbit coupling, which is left out, splits a partly filled f shell, and may change the gap and this spectrum markedly.", "The onsets share the error of HSE06's gap. We have no test on such magnets, and in our tests on four magnetic dioxides of actinides HSE06 missed the measured gap by 0.3 eV on average.", "The remaining notes are on the crystal's structure and ground state.", "A partly filled 5f shell has several states in r²SCAN, and a calculation can end in one that is up to 0.1 eV per atom above the lowest, with another gap and another ranking of the magnetic orders.", "r²SCAN puts the filled 5f levels of plutonium too high and the empty ones too low, so the real gap may be much wider than r²SCAN's, as it was by 1.5 to 2 eV in our tests of three dioxides.", "With spin–orbit coupling a gap in r²SCAN is usually too narrow, so it needn't be nearer the real one than the gap without.", "r²SCAN can choose the wrong magnetic order, or give one to a crystal that really has none."], "caution": "The crystal's structure or ground state is in some doubt; see the notes after the results.", "values": {"refractive_index_at_long_wavelengths": 2.23, "electronic_permittivity": 4.96, "refractive_index_at_589_nm": 2.41, "refractive_index_at_589_nm_by_polarisation": {"across c": 2.4, "along c": 2.43}, "birefringence_at_long_wavelengths": 0.02, "birefringence_at_589_nm": 0.034, "abbe_number": null, "onset_of_direct_absorption_at_1_per_μm_eV": 2.74, "onset_above_band_gap_eV": 0.04, "onset_of_direct_absorption_at_10_per_μm_eV": 3.09, "direct_absorption_at_589_nm_per_μm": 0, "efficiency_of_an_ideal_solar_cell_0.5_μm_thick_by_direct_absorption_percent": 7.9}, "structure": {"cell": {"a": 6.006, "c": 7.405}, "sites": [["Rb", "1a", 0, 0, 0], ["Rb", "2d", "1/3", "2/3", 0.3471], ["Li", "1b", 0, 0, 0.5], ["Pu", "2d", "1/3", "2/3", 0.8356], ["O", "3e", 0.5, 0, 0], ["O", "6i", 0.1817, 0.8183, 0.6881]], "relaxed_in": "r²SCAN", "starting_structure": "a calculated one from the Alexandria database"}, "ground_state": {"method": "r²SCAN", "program": "dft", "energy_above_hull_meV_per_atom": 58, "magnetic_order": "antiferromagnetic"}, "notes_on_the_results": {"notes": ["Every transition is moved up by 1.13 eV, which makes the least direct gap 2.70 eV, as in HSE06. That is also its band gap.", "The transition across r²SCAN's least direct gap, at A, is weak: its Kane energy 2|p|²/m is 0.06 eV, as a mean over polarisations (0.02 across c and 0.15 along c). Several states lie at each end, and the Kane energy is summed over those at one end. No transition at that point up to 3.0 eV higher has a mean Kane energy of 1 eV.", "Some polarisation reaches 1 per μm at 2.71 eV, and at 2.83 eV all of them do, a spread of 0.12 eV. By axis, it is first reached at 2.83 eV across c and 2.71 eV along c.", "Up to 10 eV, the mean ε₂, smoothed by 0.1 eV, has peaks of 5.8 at 3.4 eV, 6.6 at 5.8 eV and 6.9 at 7.6 eV.", "The mean index rises by 0.2141 from 656 to 486 nm, for an Abbe number of 6.6, which doesn't count, since the crystal absorbs at or near those wavelengths.", "Sunlight (AM1.5G) offers 4.0 mA/cm² above the band gap of 2.70 eV, of which a film 500 nm thick on a mirror, with no reflection at its front, absorbs 3.6. With only the radiative loss of a perfect absorber with that gap, a film's efficiency would be 7.9%.", "The remaining notes are on the crystal's structure and ground state.", "The ground state's moments on plutonium are the spins alone, without the orbital moments that spin–orbit coupling brings. The real moments on plutonium, and their order, may be quite different, or they may vanish."]}, "run_times": {"this_property": ["HSE06 single point with band energies (15 atoms, 36 k-points, bands at 3 k-points, spin-polarised): 3.3 min on 16 vCPUs (Intel Xeon).", "PBEsol+U single point, 2 runs (15 atoms, 18 k-points, spin-polarised): 16 to 19 s each on 4 vCPUs (Intel Xeon).", "PBEsol+U search for the lowest filling of the orbitals (15 atoms, 18 k-points, spin-polarised, light settings): 15 s on 4 vCPUs (Intel Xeon).", "HSE06 single point (15 atoms, 36 k-points, spin-polarised): 1.8 min on 16 vCPUs (Intel Xeon).", "r²SCAN single point with independent-particle optics, 2 runs (15 atoms, 144 k-points, spin-polarised): 2.6 min (1 k-point for the optics, 47 empty bands) and 22 min (73 empty bands, k·p interpolation between the k-points) on 4 vCPUs (Intel Xeon).", "Together these used 3.0 vCPU-hours."]}}